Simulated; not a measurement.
{"formula": "La11Ni4Si6", "space_group": "C2/m", "property": "electric field gradients and quadrupole couplings", "method": {"name": "r²SCAN", "program": "our DFT code", "known_error": "In our tests on 74 crystals, 83 quadrupole couplings of various elements lay typically 10% from the measured ones, and within 25% four times in five, though small ones can be far off."}, "notes": ["The gradients are for atoms at rest. Vzz is the tensor's principal value of largest size. A coupling is the size of eQVzz/h, for the isotope's tabulated quadrupole moment Q (Stone, IAEA, INDC(NDS)-0833, 2021). A site's number counts its element's sites in the structure's order."], "caution": "Some of these results are doubtful; see the notes after them.", "values": {"sites": {"La1": {"Vzz_1e21_V_per_m2": 31.7, "asymmetry": 0.1, "Vzz_axis": "at 89° to its shortest bond (to Si)", "isotope": "139La", "quadrupole_coupling_size_MHz": 158, "highest_NQR_line_MHz": 33.9}, "La2": {"Vzz_1e21_V_per_m2": 9.88, "asymmetry": 0.02, "Vzz_axis": "at 37° to its shortest bond (to Ni)", "isotope": "139La", "quadrupole_coupling_size_MHz": 49.2, "highest_NQR_line_MHz": 10.5}, "La3": {"Vzz_1e21_V_per_m2": 14.6, "asymmetry": 0.24, "Vzz_axis": "at 18° to its shortest bond (to Ni)", "isotope": "139La", "quadrupole_coupling_size_MHz": 72.6, "highest_NQR_line_MHz": 15.5}, "La4": {"Vzz_1e21_V_per_m2": 9.79, "asymmetry": 0.41, "Vzz_axis": "towards a neighbouring Si", "isotope": "139La", "quadrupole_coupling_size_MHz": 48.8, "highest_NQR_line_MHz": 10.3}, "La5": {"Vzz_1e21_V_per_m2": 5.03, "asymmetry": 0.74, "Vzz_axis": "at 55° to its shortest bond (to Ni)", "isotope": "139La", "quadrupole_coupling_size_MHz": 25.1, "highest_NQR_line_MHz": 5.06}, "La6": {"Vzz_1e21_V_per_m2": -9.65, "asymmetry": 0.47, "Vzz_axis": "at 72° to its shortest bond (to Ni)", "isotope": "139La", "quadrupole_coupling_size_MHz": 48.1, "highest_NQR_line_MHz": 10.1}, "Ni1": {"Vzz_1e21_V_per_m2": 9.15, "asymmetry": 0.45, "isotope": "61Ni", "quadrupole_coupling_size_MHz": 35.8, "highest_NQR_line_MHz": 18.5}, "Ni2": {"Vzz_1e21_V_per_m2": 8.15, "asymmetry": 0.56, "isotope": "61Ni", "quadrupole_coupling_size_MHz": 31.9, "highest_NQR_line_MHz": 16.8}, "Si1": {"Vzz_1e21_V_per_m2": 1.33, "asymmetry": 0.15}, "Si2": {"Vzz_1e21_V_per_m2": 1.35, "asymmetry": 0.48}, "Si3": {"Vzz_1e21_V_per_m2": 1.33, "asymmetry": 0.72}}}, "structure": {"cell": {"a": 18.513, "b": 4.349, "c": 14.074, "beta": 105.57}, "sites": [["La", "2a", 0, 0, 0], ["La", "4i", 0.0956, 0, 0.2852], ["La", "4i", 0.1438, 0, 0.8519], ["La", "4i", 0.2152, 0, 0.6003], ["La", "4i", 0.3378, 0, 0.9075], ["La", "4i", 0.4532, 0, 0.3759], ["Ni", "4i", 0.0623, 0, 0.4752], ["Ni", "4i", 0.2472, 0, 0.0535], ["Si", "4i", 0.2609, 0, 0.2307], ["Si", "4i", 0.3738, 0, 0.547], ["Si", "4i", 0.4873, 0, 0.1524]], "relaxed_in": "r²SCAN", "starting_structure": "a guess, made by putting other elements into another crystal's structure, and relaxing or resizing it with learned potentials"}, "ground_state": {"method": "r²SCAN", "program": "our DFT code", "energy_above_hull_meV_per_atom": 0, "magnetic_order": "none"}, "notes_on_the_results": {"notes": ["The gradient at Ni1 and Ni2 is less sure than the known error says. In our repeats of gradients over 0.3 × 10²¹ V/m² that passed our other checks, our DFT code's and VASP's sizes differed by over a quarter at 17 of 48 sites of Ni and 12 of 44 of Ir, against 4% of all others.", "At Ni1, Ni2, Si1, Si2 and Si3, a coarser mesh of k-points may change the gradient by up to a quarter, or by 0.04 × 10²¹ V/m² where it is small."]}, "run_times": {"this_property": ["Our DFT code, r²SCAN single point with electric field gradients, 2 runs (21 atoms): 35 s (192 k-points) and 62 s (400 k-points) on 16 vCPUs (AMD EPYC)."]}}